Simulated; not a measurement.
{"formula": "Mn2TaGa", "space_group": "Fm-3m", "property": "orbital make-up of the electronic states", "method": {"name": "r²SCAN, with Löwdin's projections of the states", "program": "our DFT code", "known_error": "In our tests on 61 crystals, our DFT code and VASP agreed within 0.05 eV on a centre and 1 point on a share nine times in ten, but another choice of orbitals often changes a share by 10 to 60% of itself, and typically moves a centre by 0.1 eV, or by 0.3 for an early metal's d and 0.7 for a metal's p."}, "notes": ["Our DFT code projects the states on free atoms' orbitals, made orthogonal by Löwdin's method, and our own script averages over energy, so counts and shares are approximate.", "A shell's centre is the mean energy of the middle 80% of its filled states, over all its element's atoms, and its marks are the means around their 10% and 90% points. Its count includes its share of the bonds, so a formally empty shell has one too.", "Energies are from the Fermi level, and states are counted down to −12 eV, or −17 for Ta 5d, Ga 4s and Ga 4p. A shell may have gaps between its marks, so its centre is a mean and needn't be a level. Weight in a distant band can pull a mark far out, and the centre too.", "Densities of states are of both spins, and are converged to about 5%, except beside narrow peaks and in dips. Those at the Fermi level are averaged over about 0.1 eV, so beside a steep edge they take in its tail.", "The rest of the states lies in shells that aren't named, such as most elements' outer s, or in no orbital, as between the atoms. Most metals' empty p shells aren't projected on, so their neighbours' counts and shares take in part of that weight.", "These states are calculated without spin–orbit coupling, which would split Ta 5d.", "The remaining notes are on the crystal's structure and ground state.", "The magnetic orders were compared without spin–orbit coupling, which is strong on Ta, and can change which is lowest.", "r²SCAN can give a metal moments that are too large, or that the real one lacks, and can choose the wrong order.", "r²SCAN's large moments on Mn made several metals' volumes over 5% too large in our tests."], "values": {"filled_shells": {"Mn 3d": {"electrons_per_atom": 5.7, "centre_eV": -2.58, "lower_mark_eV": -4.2, "upper_mark_eV": -0.8}, "Ta 5d": {"electrons_per_atom": 4.2, "centre_eV": -2.45, "lower_mark_eV": -5.2, "upper_mark_eV": -0.8}, "Ga 4s": {"electrons_per_atom": 1.2, "centre_eV": -7.64, "lower_mark_eV": -9.1, "upper_mark_eV": -3.9}, "Ga 4p": {"electrons_per_atom": 2.8, "centre_eV": -3.43, "lower_mark_eV": -5.8, "upper_mark_eV": -0.9}}, "states_at_the_fermi_level_per_eV_per_atom": 0.68, "mean_states_per_eV_per_atom_in_ranges_from_the_fermi_level": {"−1.5 to 0 eV": 0.7, "−0.3 to 0 eV": 0.59, "0 to 0.3 eV": 0.6, "0 to 1.5 eV": 0.65}, "shares_at_the_fermi_level_percent": {"Mn 3d": 59, "Ta 5d": 20, "Ga 4p": 9, "Ga 4s": 1, "the rest": 11}, "states_at_the_fermi_level_per_eV_per_atom_of_its_element": {"Mn 3d": 0.81, "Ta 5d": 0.53, "Ga 4s": 0.021, "Ga 4p": 0.25}}, "structure": {"cell": {"a": 6.152}, "sites": [["Mn", "8c", 0.25, 0.25, 0.25], ["Ta", "4a", 0, 0, 0], ["Ga", "4b", 0.5, 0.5, 0.5]], "relaxed_in": "r²SCAN", "starting_structure": "a calculated one from the Alexandria database"}, "ground_state": {"method": "r²SCAN", "program": "our DFT code", "energy_above_hull_meV_per_atom": 68, "magnetic_order": "ferrimagnetic"}, "repeats": [{"of": "the analysis of the shells", "report": ["Our own script projected VASP's r²SCAN states of our DFT code's structure on free atoms' orbitals, made orthogonal by Löwdin's method, so counts and shares are approximate.", "Filled states per atom, of the shells that this analysis covers, with their centre, and in brackets their mean energies around the 10% and the 90% mark: Mn 3d, 5.7 electrons at −2.58 eV (−4.18 to −0.78); Ta 5d, 4.2 electrons at −2.45 eV (−5.23 to −0.80); Ga 4s, 1.2 electrons at −7.65 eV (−9.06 to −3.86); Ga 4p, 2.8 electrons at −3.44 eV (−5.82 to −0.85).", "Energies are from the Fermi level, and states are counted down to −12 eV, or −17 for Ta 5d, Ga 4s and Ga 4p. A shell may have gaps between its marks, and a little weight in a distant band can pull either one far out."]}, {"of": "the analysis of the Fermi level", "report": ["Our own script projected VASP's r²SCAN states of our DFT code's structure on free atoms' orbitals, made orthogonal by Löwdin's method, so counts and shares are approximate.", "States at the Fermi level, per eV and per atom of each element: Mn 3d 0.798, Ta 5d 0.536, Ga 4s 0.021 and Ga 4p 0.251. So the states there are 59% Mn 3d, 20% Ta 5d, 1% Ga 4s, 9% Ga 4p and 11% in other orbitals.", "All the states, of both spins, per eV and atom: 0.677 at the Fermi level. Below it they average 0.586 over 0.3 eV and 0.700 over 1.5 eV, and above it 0.602 and 0.649.", "Within 1.5 eV of the Fermi level, and averaged over about 0.1 eV, that density is highest (1.03) at +0.80 eV. It is lowest (0.28) at +0.55 eV."]}], "notes_on_the_results": {"notes": ["Within 1.5 eV of the Fermi level the density of states, per eV and atom and averaged over about 0.1 eV, is highest (1.04) at +0.80 eV. Within 1.5 eV of the Fermi level it is lowest (0.28) at +0.55 eV."]}, "run_times": {"this_property": ["Our DFT code, r²SCAN single point with density of states (4 atoms, 10×10×10 k-mesh, 19×19×19 k-mesh for the density of states, spin-polarised): 73 s on 4 vCPUs (Intel Xeon)."]}}